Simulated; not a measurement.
{"formula": "LaRuZn4", "space_group": "Cmmm", "property": "electric field gradients and quadrupole couplings", "method": {"name": "r²SCAN", "program": "dft", "known_error": "In our tests on 74 crystals, 83 quadrupole couplings of various elements lay typically 10% from the measured ones, and within 25% four times in five, though small ones can be far off."}, "notes": ["The gradients are for atoms at rest. Vzz is the tensor's principal value of largest size. A coupling is the size of eQVzz/h, for the isotope's tabulated quadrupole moment Q (Stone, IAEA, INDC(NDS)-0833, 2021). A site's number counts its element's sites in the structure's order."], "caution": "Some of these results are doubtful; see the notes after them.", "values": {"sites": {"La": {"Vzz_1e21_V_per_m2": -12.5, "asymmetry": 0.26, "Vzz_axis": "along a", "isotope": "139La", "quadrupole_coupling_size_MHz": 62.3, "highest_NQR_line_MHz": 13.3}, "Ru": {"Vzz_1e21_V_per_m2": 18.3, "asymmetry": 0.47, "isotope": "101Ru", "quadrupole_coupling_size_MHz": 203, "highest_NQR_line_MHz": 58.6}, "Zn1": {"Vzz_1e21_V_per_m2": -12.4, "asymmetry": 0.33, "isotope": "67Zn", "quadrupole_coupling_size_MHz": 36.5, "highest_NQR_line_MHz": 10.7}, "Zn2": {"Vzz_1e21_V_per_m2": 4.97, "asymmetry": 0.37, "isotope": "67Zn", "quadrupole_coupling_size_MHz": 14.7, "highest_NQR_line_MHz": 4.28}}}, "structure": {"cell": {"a": 5.397, "b": 8.508, "c": 5.253}, "sites": [["La", "2a", 0, 0, 0], ["Ru", "2d", 0, 0, 0.5], ["Zn", "4f", 0.25, 0.25, 0.5], ["Zn", "4l", 0, 0.5, 0.265]], "relaxed_in": "r²SCAN", "starting_structure": "a calculated one from the Alexandria database"}, "ground_state": {"method": "r²SCAN", "program": "dft", "energy_above_hull_meV_per_atom": 107, "magnetic_order": "none"}, "notes_on_the_results": {"notes": ["At Ru, Zn1 and Zn2, a coarser mesh of k-points may change the gradient by up to a quarter, or by 0.04 × 10²¹ V/m² where it is small."]}, "run_times": {"this_property": ["r²SCAN single point with electric field gradients (6 atoms, 3,328 k-points): 26 s on 16 vCPUs (Intel Xeon).", "r²SCAN single point with electric field gradients (6 atoms, 1,536 k-points): 50 s on 4 vCPUs (Intel Xeon).", "Together these used 10 vCPU-minutes."]}}